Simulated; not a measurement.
{"formula": "Fr2CrS2", "space_group": "Ibam", "property": "band gap", "method": {"name": "HSE06, without phonons or spin–orbit coupling, but for the values that name the coupling", "program": "dft", "known_error": "In our tests on 44 magnetic insulators of 3d metals, HSE06 missed the measured gap, mostly an edge of absorption, by 0.7 eV on average, and was usually too wide."}, "notes": ["HSE06's band edges were sought on its k-mesh, at points where the ground state's bands lie at or near their edges, and where its own levels pointed to a narrower gap. So a place that symmetry doesn't fix is usually taken from those bands, and is only rough.", "HSE06 can open a false gap in a magnetic chalcogenide, pnictide or intermetallic compound of V, Cr, Fe, Co or Ni that is really a metal, or make a real gap far too wide: in one of our tests three times the measured one.", "That is with the moments along c, and is only an estimate, since a magnet's band edges may be other states in the two methods.", "Coordinates of k are in the reciprocal axes of the conventional cell.", "The remaining notes are on the crystal's structure and ground state.", "Nearly all the compounds of Fr from which the hull is built are copies of like elements' compounds, so a missing competing phase is likelier than usual.", "r²SCAN+rVV10 can choose the wrong magnetic order, or give one to a crystal that really has none."], "structure": {"cell": {"a": 7.196, "b": 14.343, "c": 6.464}, "sites": [["Fr", "8j", 0.1586, 0.3505, 0], ["Cr", "4a", 0, 0, 0.25], ["S", "8j", 0.144, 0.1009, 0]], "relaxed_in": "r²SCAN+rVV10", "starting_structure": "a guess, made by putting other elements into another crystal's structure, with its cell estimated from like compounds, by learned potentials and a fit to DFT's volumes"}, "values": {"band_gap_eV": 2.25, "gap_type": "indirect", "valence_top_at": "near k = (0, 0, 0.57)", "conduction_bottom_at": "Γ", "least_direct_gap_eV": 2.35, "least_direct_gap_at": "near k = (0.01, 0.99, 0.27)", "band_gap_with_spin_orbit_eV": 2.25}, "ground_state": {"method": "r²SCAN+rVV10", "program": "dft", "energy_above_hull_meV_per_atom": 6, "band_gap_eV": 0.81, "band_gap_with_spin_orbit_eV": 0.81, "magnetic_order": "antiferromagnetic"}, "notes_on_the_results": {"notes": ["Spin–orbit coupling doesn't change the gap in r²SCAN+rVV10 on this structure, and so is taken not to change HSE06's."]}, "run_times": {"this_property": ["HSE06 single point with band energies (10 atoms, 32 k-points, bands at 9 k-points, spin-polarised): 47 s on 32 vCPUs (Intel Xeon)."]}}